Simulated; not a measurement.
{"material": "AlN with Lu on 50% of the cation sites, stress-free", "wanted": "its permittivity, stiffness and piezoelectric constants", "series": ["AlN with 24 X on cation sites, in a cell of 48 formula units, stress-free: the element X changes", "AlN with n Lu on cation sites, in a cell of 48 formula units, stress-free: the number n changes"], "method": "Plane-wave PAW DFT in our DFT code, at 0 K, in a neutral periodic cell of 48 formula units, Al24Lu24N48, with a smooth cutoff centred at 570 eV (510 in HSE06). Structures were searched with the learned potential PET-MAD, and relaxed on the forces of r²SCAN+rVV10. The cations are in one fixed quasi-random arrangement. The cell's a and c are relaxed, and it keeps its hexagonal shape. Values in r²SCAN, PBEsol, LDA and HSE06 are each relaxed again in that functional, on its own lattice. Gaps are between the last filled and the first empty level on four k-points that include Γ, after a search for lower electronic states. Optical permittivities and Born charges are by perturbation theory, on k-points that our DFT code refines. The ions' harmonic response, the stiffness and the Berry phases are by finite differences on the k-point (¼, ¼, ¼), and in HSE06 on those four points.", "definitions": "Permittivities are relative and at fixed strain, stiffnesses are at fixed field, and piezoelectric constants are the proper ones. All are those of one domain, with no part from moving walls, hopping defects or a change of phase. Axis 3 is c, from a cation to the anion that it bonds along c, and the tensors are averaged about it. d33f = e33/C33 and e31f = e31 − e33·C13/C33 are a clamped film's, kt² = e33²/(e33² + ε₀·ε33·C33), and the sound speed is the longitudinal one at open circuit. The effective polar frequency is that at which one vibration with all the Born charges' strength would give the ions' part of the permittivity. The shifts are means along axis 3, for a field or a strain along it, and linearity is tested only there. Coordinations are Hoppe's effective ones.", "known_errors": ["Mean errors of r²SCAN+rVV10 against measurements at room temperature, with marks that were set beforehand: undoped wurtzites' stiffness, 5% on 15 values (mark 10%); undoped wurtzites' piezoelectric constants, 17% on 6 values (mark 20%); undoped wurtzites' static permittivity, 8% on 5 values (mark 15%); AlScN's stiffness, 5% on 14 values (mark 10%) and 8% on 6 changes with doping (mark 50%); AlScN's piezoelectric constants e, 10% on 11 values (mark 20%) and 22% on 2 changes with doping (mark 50%); AlScN's piezoelectric constants d, 13% on 7 values (mark 30%); d33 in wurtzite alloys other than AlScN, 57% on 4 values (mark 30%), which misses; their gain in d33, 37% on 6 changes with doping (mark 50%); AlN alloys' coupling, 36% on 7 values (mark 30%) and 65% on 2 changes with doping (mark 50%), which misses; AlN alloys' sound speed, 6% on 5 values (mark 7%) and 20% on 3 changes with doping (mark 50%); AlN alloys' static permittivity, 19% on 8 values (mark 20%); wurtzites' optical permittivity, 12% on 11 values (mark 10%) and 37% on 5 changes with doping (mark 50%), which misses.", "For AlN and its alloys alone, the sizes were off by these amounts: static permittivity −35 to +15% (9 values); constants e −13 to +24% (14 values); constants d −22 to +28% (9 values); coupling −4 to +94% (7 values); stiffness −16 to +14% (19 values); optical permittivity −6 to −3% (3 values).", "Most alloys' measured values are films' or resonators', and laboratories differ by up to about half, so that error may not all be the method's. Strained films, GaN's piezoelectric constants and hosts other than AlN, GaN and ZnO weren't checked against measurements.", "Against denser k-meshes, in three alloys, the semilocal permittivities, stiffnesses and e33 moved by 0.2% at most, and the shears' e by under 2%.", "In 8 polar cells VASP, along our DFT code's patterns of shifts, differed on average by 12.6% in the ions' part of ε33, 1.2% in e33 and 0.3% in C33.", "In 12 nitride alloys, the standard deviation between two or three quasi-random arrangements was 0 to 8% in e33, 1 to 12% in d33f and 0 to 5% in ε33."], "phases": {"wurtzite": {"static_permittivity_33": {"r²SCAN+rVV10": 13.92, "r²SCAN": 13.89, "PBEsol": 14.8, "LDA": 14.63, "HSE06": 14.17}, "static_permittivity_11": {"r²SCAN+rVV10": 10.13, "r²SCAN": 10.32, "PBEsol": 10.53, "LDA": 10.32, "HSE06": 10.08}, "optical_permittivity_33": {"r²SCAN+rVV10": 5.57, "r²SCAN": 5.53, "PBEsol": 6.16, "LDA": 6.14, "HSE06": 5.23}, "optical_permittivity_11": {"r²SCAN+rVV10": 5.31, "r²SCAN": 5.27, "PBEsol": 5.82, "LDA": 5.81, "HSE06": 4.99}, "e33_C_per_m2": {"r²SCAN+rVV10": 2.72, "r²SCAN": 2.62, "PBEsol": 2.83, "LDA": 2.98, "HSE06": 2.74}, "e31_C_per_m2": {"r²SCAN+rVV10": -0.74, "r²SCAN": -0.65, "PBEsol": -0.77, "LDA": -0.82, "HSE06": -0.66}, "e15_C_per_m2": {"r²SCAN+rVV10": -0.16, "r²SCAN": -0.13, "PBEsol": -0.18, "LDA": -0.19, "HSE06": -0.16}, "d33_pm_per_V": {"r²SCAN+rVV10": 40.2, "r²SCAN": 37.2, "PBEsol": 49.7, "LDA": 53.0, "HSE06": 39.5}, "d31_pm_per_V": {"r²SCAN+rVV10": -16.0, "r²SCAN": -15.1, "PBEsol": -19.0, "LDA": -20.1, "HSE06": -15.8}, "d15_pm_per_V": {"r²SCAN+rVV10": -1.8, "r²SCAN": -1.5, "PBEsol": -2.2, "LDA": -2.1, "HSE06": -1.8}, "d33f_pm_per_V": {"r²SCAN+rVV10": 16.02, "r²SCAN": 15.26, "PBEsol": 18.49, "LDA": 18.82, "HSE06": 16.45}, "e31f_C_per_m2": {"r²SCAN+rVV10": -2.8, "r²SCAN": -2.56, "PBEsol": -3.09, "LDA": -3.35, "HSE06": -2.67}, "thickness_coupling_kt2_percent": {"r²SCAN+rVV10": 26.1, "r²SCAN": 24.5, "PBEsol": 28.5, "LDA": 30.2, "HSE06": 26.5}, "C33_GPa": {"r²SCAN+rVV10": 170, "r²SCAN": 171, "PBEsol": 153, "LDA": 158, "HSE06": 167}, "C11_GPa": {"r²SCAN+rVV10": 235, "r²SCAN": 224, "PBEsol": 233, "LDA": 248, "HSE06": 223}, "C12_GPa": {"r²SCAN+rVV10": 135, "r²SCAN": 127, "PBEsol": 136, "LDA": 147, "HSE06": 126}, "C13_GPa": {"r²SCAN+rVV10": 129, "r²SCAN": 125, "PBEsol": 126, "LDA": 134, "HSE06": 122}, "C44_GPa": {"r²SCAN+rVV10": 89, "r²SCAN": 88, "PBEsol": 86, "LDA": 91, "HSE06": 90}, "sound_speed_along_c_km_per_s": {"r²SCAN+rVV10": 5.6, "r²SCAN": 5.59, "PBEsol": 5.4, "LDA": 5.48, "HSE06": 5.6}, "gap_eV": {"r²SCAN+rVV10": 3.17, "r²SCAN": 3.22, "PBEsol": 2.71, "LDA": 2.69, "HSE06": 3.8}, "lattice_constants_A": {"r²SCAN+rVV10": [3.441, 5.083], "r²SCAN": [3.445, 5.109], "PBEsol": [3.446, 5.061], "LDA": [3.42, 4.998], "HSE06": [3.461, 5.093]}, "what_explains_them_in_r²SCAN+rVV10": {"c_over_a": 1.477, "mean_u": 0.4058, "least_and_most_buckling_of_a_column_A": [0.25, 0.67], "volume_per_cation_site_A3": 26.06, "density_g_per_cm3": 7.326, "by_element": {"Al": {"coordination": 3.9, "bond_A": 1.922, "bader_charge_e": 2.48, "born_charge_11_33_e": [2.68, 2.8], "shift_against_N_pm_per_MV_per_cm": 0.31, "shift_against_N_pm_per_percent_of_strain": 1.13}, "Lu": {"coordination": 4.1, "bond_A": 2.187, "bader_charge_e": 1.92, "born_charge_11_33_e": [2.85, 3.2], "shift_against_N_pm_per_MV_per_cm": 0.47, "shift_against_N_pm_per_percent_of_strain": 2.25}, "N": {"coordination": 3.5, "bond_A": 2.012, "bader_charge_e": -2.2, "born_charge_11_33_e": [-2.77, -3.0]}}, "largest_shear_stress_that_the_held_shape_leaves_GPa": 1.0, "effective_polar_frequency_11_33_per_cm": [526, 430], "ions'_part_of_the_permittivity_33": {"linear": 8.35, "between fields of ±1 MV/cm": 8.35}, "with_the_ions_clamped": {"e33_C_per_m2": -0.42, "C33_GPa": 332}, "ions'_part_of_e33_C_per_m2": {"linear": 3.14, "between strains of ±0.5%": 3.14}}}}, "changes": {"from": "AlN, stress-free", "the wurtzite phase's static permittivity along c": {"r²SCAN+rVV10": 4.77, "r²SCAN": 4.72, "PBEsol": 5.01, "LDA": 5.1, "HSE06": 5.02, "methods_agree_on_the_sign": "yes"}, "the wurtzite phase's e33, in C/m²": {"r²SCAN+rVV10": 1.21, "r²SCAN": 1.16, "PBEsol": 1.24, "LDA": 1.34, "HSE06": 1.21, "methods_agree_on_the_sign": "yes"}, "the wurtzite phase's d33 with its plane clamped, in pm/V": {"r²SCAN+rVV10": 12.1, "r²SCAN": 11.45, "PBEsol": 14.01, "LDA": 14.39, "HSE06": 12.43, "methods_agree_on_the_sign": "yes"}, "the wurtzite phase's thickness coupling kt², in %": {"r²SCAN+rVV10": 19.3, "r²SCAN": 18.1, "PBEsol": 20.9, "LDA": 22.3, "HSE06": 19.4, "methods_agree_on_the_sign": "yes"}, "the wurtzite phase's C33, in GPa": {"r²SCAN+rVV10": -214, "r²SCAN": -213, "PBEsol": -201, "LDA": -213, "HSE06": -214, "methods_agree_on_the_sign": "yes"}}, "r²SCAN+rVV10_structure_of_the_wurtzite_phase": {"cell_A": [[10.324, 0.0, 0.0], [0.0, 11.921, 0.0], [0.0, 0.0, 10.165]], "fractional_positions": {"Al": "0.9934 0.0079 0.0017; 0.1639 0.2407 0.9974; 0.9962 0.0175 0.5061; 0.1426 0.2568 0.5102; 0.9922 0.1762 0.7566; 0.1514 0.4072 0.7567; 0.9893 0.6626 0.2652; 0.9868 0.4883 0.5172; 0.9920 0.6566 0.7455; 0.3388 0.1817 0.2663; 0.5052 0.4111 0.2651; 0.5180 0.2531 0.5076; 0.5186 0.9233 0.2625; 0.5105 0.9260 0.7505; 0.8327 0.2512 0.9911; 0.6742 0.0089 0.5092; 0.8343 0.2504 0.5176; 0.6759 0.1684 0.7492; 0.8282 0.4115 0.7505; 0.6655 0.4906 0.9991; 0.8336 0.9126 0.2703; 0.6819 0.4948 0.5110; 0.8324 0.7230 0.5087; 0.6827 0.6564 0.7596", "Lu": "0.9952 0.1658 0.2417; 0.1541 0.4094 0.2406; 0.9866 0.4938 0.9802; 0.1552 0.7512 0.0054; 0.1578 0.9274 0.2417; 0.1454 0.7531 0.4900; 0.1623 0.9264 0.7507; 0.3422 0.0132 0.0098; 0.5047 0.2541 0.9949; 0.3427 0.0099 0.4801; 0.3298 0.1743 0.7264; 0.5092 0.4199 0.7330; 0.3327 0.4892 0.9997; 0.5071 0.7522 0.9807; 0.3370 0.6686 0.2567; 0.3247 0.4813 0.4897; 0.5205 0.7541 0.5096; 0.3247 0.6642 0.7366; 0.6859 0.0010 0.9921; 0.6662 0.1625 0.2535; 0.8248 0.4183 0.2542; 0.8420 0.7545 0.9987; 0.6697 0.6647 0.2412; 0.8392 0.9146 0.7182", "N": "0.9710 0.9943 0.1895; 0.1833 0.2320 0.1862; 0.9898 0.1733 0.4561; 0.1313 0.4069 0.4521; 0.0017 0.0294 0.6897; 0.1377 0.2591 0.6947; 0.9973 0.1688 0.9509; 0.1581 0.3935 0.9489; 0.9885 0.5182 0.1915; 0.1470 0.7436 0.2308; 0.9786 0.6424 0.4533; 0.1468 0.9366 0.4558; 0.9936 0.4925 0.7111; 0.1395 0.7476 0.7054; 0.9984 0.6638 0.9271; 0.1565 0.9342 0.9758; 0.3612 0.0183 0.2342; 0.4896 0.2587 0.2134; 0.3313 0.1998 0.4632; 0.5280 0.4097 0.4604; 0.3514 0.9915 0.6978; 0.5236 0.2438 0.6948; 0.3211 0.1799 0.9373; 0.5134 0.4247 0.9408; 0.3447 0.4865 0.2311; 0.5015 0.7720 0.2063; 0.3353 0.6674 0.4772; 0.5308 0.9281 0.4481; 0.3080 0.4825 0.7082; 0.5270 0.7536 0.7261; 0.3277 0.6645 0.9575; 0.5077 0.9268 0.9338; 0.6782 0.9831 0.2079; 0.8289 0.2537 0.1765; 0.6765 0.1687 0.4657; 0.8322 0.4076 0.4707; 0.6602 0.0116 0.6981; 0.8329 0.2517 0.7043; 0.6842 0.1733 0.9377; 0.8102 0.4034 0.9387; 0.6448 0.4886 0.1867; 0.8501 0.7584 0.2166; 0.6829 0.6476 0.4524; 0.8377 0.9228 0.4665; 0.6893 0.5069 0.6949; 0.8343 0.7271 0.6941; 0.6794 0.6452 0.9507; 0.8606 0.9231 0.9285"}}, "run_times": ["one phase's search with PET-MAD, and its r²SCAN+rVV10 relaxations in our DFT code (96 atoms): 99 s on 16 vCPUs (AMD EPYC).", "one phase's search with PET-MAD, and its r²SCAN+rVV10 relaxations in our DFT code (96 atoms): 231 s on 8 vCPUs (AMD EPYC).", "r²SCAN+rVV10 relaxations and responses to fields and strains, for 1 phase, in our DFT code (96 atoms): 1,706 s on 8 vCPUs (AMD EPYC).", "the phases relaxed again in r²SCAN, in our DFT code, with steps from PET-MAD (96 atoms): 95 s on 4 vCPUs (AMD EPYC).", "r²SCAN relaxations and responses to fields and strains, for 1 phase, in our DFT code (96 atoms): 1,325 s on 8 vCPUs (AMD EPYC).", "the phases relaxed again in PBEsol, in our DFT code, with steps from PET-MAD (96 atoms): 80 s on 4 vCPUs (AMD EPYC).", "PBEsol relaxations and responses to fields and strains, for 1 phase, in our DFT code (96 atoms): 802 s on 8 vCPUs (AMD EPYC).", "the phases relaxed again in LDA, in our DFT code, with steps from PET-MAD (96 atoms): 80 s on 4 vCPUs (AMD EPYC).", "LDA relaxations and responses to fields and strains, for 1 phase, in our DFT code (96 atoms): 796 s on 8 vCPUs (AMD EPYC).", "HSE06 relaxations and responses to fields and strains, for 1 phase, in our DFT code (96 atoms): 260 s on one H100."]}